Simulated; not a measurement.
{"formula": "C5H10Cl3MoO2", "space_group": "P-1", "property": "effective masses", "method": {"name": "r²SCAN+rVV10 without spin–orbit coupling or phonons, as the bare bands' conductivity masses, averaged over each edge's carriers at 300 K", "program": "The DFT code and BoltzTraP2 26.3.1"}, "notes": ["A carrier's mass is the harmonic mean over directions.", "The distance to the next band is the least at one k-point, among the states within 0.1 eV of the edge.", "A density-of-states mass is that of one band with both spins which would hold as many carriers.", "The moments are held in their order, which a real crystal may have lost at 300 K. Another order, even of nearly the same energy, can halve or double a heavy mass.", "Values are capped at 50 mₑ. A heavier mass is only rough, and the interpolation's noise can make it far too light.", "Coordinates of k are in the reciprocal axes of the conventional cell.", "The remaining notes are on the crystal's structure and ground state.", "Without a U, the gap in r²SCAN+rVV10 of a compound with moments on an open d shell can be several times too narrow.", "r²SCAN+rVV10 can choose the wrong magnetic order, or give one to a crystal that really has none."], "caution": "Some of these results are doubtful; see the notes after them.", "structure": {"cell": {"a": 6.89, "b": 8.693, "c": 9.075, "alpha": 90.86, "beta": 106.89, "gamma": 106.81}, "sites": [["Mo", "2i", 0.1277, 0.4405, 0.339], ["H", "2i", 0.0434, 0.0875, 0.9337], ["H", "2i", 0.0789, 0.0551, 0.7562], ["H", "2i", 0.2951, 0.1028, 0.2262], ["H", "2i", 0.3095, 0.9015, 0.4185], ["H", "2i", 0.337, 0.3522, 0.9988], ["H", "2i", 0.3694, 0.3331, 0.8143], ["H", "2i", 0.3505, 0.9783, 0.0973], ["H", "2i", 0.3917, 0.7832, 0.3065], ["H", "2i", 0.4328, 0.1972, 0.9501], ["H", "2i", 0.4556, 0.9314, 0.7254], ["C", "2i", 0.0656, 0.7682, 0.2314], ["C", "2i", 0.0961, 0.1521, 0.8428], ["C", "2i", 0.2946, 0.8641, 0.2981], ["C", "2i", 0.3221, 0.2653, 0.9048], ["C", "2i", 0.3741, 0.0121, 0.2189], ["O", "2i", -0.0015, 0.3797, 0.7591], ["O", "2i", 0.3494, 0.4976, 0.2907], ["Cl", "2i", 0.1146, 0.728, 0.8798], ["Cl", "2i", 0.1624, 0.2161, 0.4716], ["Cl", "2i", 0.2472, 0.6072, 0.5808]], "relaxed_in": "r²SCAN+rVV10", "starting_structure": "a measured one from the Crystallography Open Database"}, "values": {"electron_mass_mₑ": 13, "electron_masses_by_direction_mₑ": {"along b": 4.5, "along c": "over 50", "normal to the bc plane": "over 50"}, "electron_density_of_states_mass_mₑ": 9.0, "effective_density_of_conduction_states_at_300_K_per_cm3": 6.8e+20, "conduction_bottom_at": "zone-boundary point k = (0.5, −0.5, 0)", "distance_to_the_next_conduction_band_of_its_spin_eV": 0.0, "distance_to_the_conduction_bottom_of_the_other_spin_eV": 0.19, "hole_mass_mₑ": 15, "hole_masses_by_direction_mₑ": {"along b": 5.3, "at 2° from c": "over 50", "normal to the bc plane": "over 50"}, "hole_density_of_states_mass_mₑ": 9.5, "effective_density_of_valence_states_at_300_K_per_cm3": 7.3e+20, "valence_top_at": "Γ", "distance_to_the_next_valence_band_of_its_spin_eV": 0.01, "distance_to_the_valence_top_of_the_other_spin_eV": 1.43}, "ground_state": {"method": "r²SCAN+rVV10", "program": "dft", "energy_above_hull_meV_per_atom": 73, "magnetic_order": "ferromagnetic", "kind_of_order_is_decided_in_this_method": false}, "notes_on_the_results": {"notes": ["Electrons, whose edge lies at the zone-boundary point k = (0.5, −0.5, 0): 4.53 mₑ along b, 64 along c and 640 normal to the bc plane, with a harmonic mean of 12.6. Their density-of-states mass, that of one band with both spins which would hold as many carriers as all their valleys do, is 9.05 mₑ. At the edge's own wavevector, the next band of its spin lies 0.04 eV higher. Among the states within 0.1 eV of the edge, that vertical distance falls to zero. The other spin's edge lies about 0.19 eV higher.", "Holes, whose edge lies at Γ: 5.35 mₑ along b, 54 at 2° from c and 770 normal to the bc plane, with a harmonic mean of 14.5. Their density-of-states mass, that of one band with both spins which would hold as many carriers as all their valleys do, is 9.48 mₑ. At the edge's own wavevector, the next band of its spin lies 0.07 eV lower. Among the states within 0.1 eV of the edge, that vertical distance falls to about 0.01 eV. The other spin's edge lies about 1.43 eV lower.", "HSE06 puts the valence top at zone-boundary point k = (0.5, 0, 0), so the holes' masses may differ from these.", "The gap of these bands, 1.61 eV, is well under HSE06's, 2.80, so their edges may be other states than the real ones, or have other shapes.", "The remaining notes are on the crystal's structure and ground state.", "The magnetic order is undecided, since the lowest states are too close to rank with confidence.", "The gap depends on the order: in r²SCAN+rVV10 and on the same k-points, another state, with opposed spins and no net moment, has a gap that is 0.07 eV wider."], "on_the_method": {"known_error": "We have no test on magnets or on crystals of molecules or on bands as narrow as its electrons' and holes', whose masses depend strongly on the functional, and whose real carriers often hop as small polarons."}}, "run_times": {"this_property": ["r²SCAN+rVV10 single point with band energies, 4 runs (42 atoms, 96 k-points, spin-polarised): from 46 s (bands at 62 k-points) to 1.7 min (bands at 302 k-points) on 16 vCPUs (AMD EPYC), summing to 4.9 min.", "BoltzTraP2, band interpolation and Boltzmann transport (42 atoms, 8 bands, 324 irreducible k-points): 5 s on 4 vCPUs (AMD EPYC).", "Together these used 79 vCPU-minutes."]}}